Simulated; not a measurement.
{"formula": "MnF2", "space_group": "P4_2/mnm", "property": "the thermal expansion, the Grüneisen parameter, and the volume and bulk modulus when warm", "method": {"name": "quasi-harmonic phonons, starting from the crystal as relaxed in r²SCAN+U (U = 1.7 eV on Mn)", "program": "The DFT code; the learned potential PET-OMat", "settings": {"functional": "PBEsol", "axes": false}, "run_in": "PBEsol", "by_quantity": ["bulk modulus: PBEsol, Reuss's bound at 300 K, on the crystal relaxed again in that", "Grüneisen parameter: PBEsol, quasi-harmonic to first order, at 300 K, on the crystal relaxed again in that", "heat capacity: PBEsol, quasi-harmonic to first order, at constant pressure, with the electrons' part, if any, at 300 K, on the crystal relaxed again in that", "linear thermal expansion: PBEsol, quasi-harmonic to first order, at 300 K, on the crystal relaxed again in that; a mean over directions", "mean linear thermal expansion: PBEsol, quasi-harmonic to first order, on the crystal relaxed again in that; a mean over directions"], "in_general": "Phonons at a few wavevectors are calculated with the crystal pulled and pushed, after relaxing it in the chosen functional. Grüneisen's relation gives the expansion, at the volume of 0 K. Further anharmonicity and magnetic disorder are left out. For 50 simple crystals at 300 K, PBEsol and r²SCAN were typically 5–10% off measurement, and one time in ten a quarter off (Adachi, 2009; Corruccini and Gniewek, 1961; others). The DFT code gives the forces and stresses. Our own scripts take the compliance and the phonons by finite differences, and sum over the modes. Learned potentials, on structures that they relaxed, usually guide the choice of wavevectors and swelling.", "caveats": ["Learned potentials only chose its wavevectors and screened its stability.", "Here the full approximation takes each frequency as a straight line in the strain. In our test on seven cubic crystals, a fifth to a third of its rise over the first-order value came from that simplification.", "This first-order formula was chosen here over the full quasi-harmonic one because it matched measured expansions better, and this crystal may have been among those compared."]}, "caution": "Some of these results are doubtful; see the notes after them.", "structure": {"cell": {"a": 4.887, "c": 3.319}, "sites": [["Mn", "2a", 0, 0, 0], ["F", "4f", 0.3051, 0.3051, 0]], "relaxed_in": "r²SCAN+U (U = 1.7 eV on Mn)", "starting_structure": "a measured one from the Crystallography Open Database"}, "values": {"mean_linear_thermal_expansion_at_300_K_by_PBEsol_in_10⁻⁶/K": 5.4, "mean_linear_thermal_expansion_from_300_to_1000_K_by_PBEsol_in_10⁻⁶/K": 6.7, "mean_Grüneisen_parameter_at_300_K_by_PBEsol": 0.51, "thermal_pressure_coefficient_at_300_K_by_PBEsol_in_MPa/K": 1.45, "Reuss_bulk_modulus_at_300_K_by_PBEsol_in_GPa": "89.6 (and 93.0 at 0 K without vibrations)", "heat_capacity_at_constant_pressure_at_300_K_by_PBEsol_in_J/(K·mol_of_atoms)": 22.3, "volume_at_300_K_with_vibrations_by_PBEsol_in_Å³_per_atom": "12.96 (and 12.85 without them)", "mean_linear_thermal_expansion_at_300_K_in_the_full_quasi-harmonic_approximation_by_PBEsol_in_10⁻⁶/K": 5.6, "share_of_the_positive_part_of_the_expansion_at_300_K_that_modes_with_a_negative_Grüneisen_parameter_cancel_by_PBEsol_in_%": 52}, "notes_on_the_results": {"notes": ["Thermal expansion, quasi-harmonic to first order, in the DFT code with PBEsol, after relaxing the crystal again in that method, to 12.85 Å³ per atom. Its largest moment there is 4.10 μB, where r²SCAN+U gave 4.26. The phonons are frozen waves at 3 special wavevectors, in supercells of up to 24 atoms, with the crystal pulled and pushed by up to 0.8%. As a check, a set that samples the zone more coarsely (one special wavevector, in a supercell of 24 atoms) gives a mean coefficient of 5.9 × 10⁻⁶/K and a mean Grüneisen parameter of 0.56. Both sets were chosen by the learned potential PET-OMat, which gives 6.0 × 10⁻⁶/K for the mean coefficient, on a structure that the potential relaxed and DFT didn't.", "At 300 K the mean linear coefficient is 5.4 × 10⁻⁶/K. The mean coefficient is 3.5 at 200 K, 6.2 at 400 K, 6.6 at 500 K, 7.0 at 700 K, 7.2 at 1000 K and 7.3 at 1300 K, and averages 6.7 from 300 to 1000 K. The modes and the stiffness are kept as at 0 K, so a real crystal's coefficient usually rises further when hot. At 100 K these wavevectors give −1.1, which may be far off, since they stand poorly for the lowest modes.", "At 300 K the coefficient is the mean Grüneisen parameter, 0.51, times the heat capacity, 2.86 J/(K cm³), over three times the bulk modulus, 90.1 GPa by Reuss's bound, all at the volume that zero-point motion gives at 0 K. The first two multiply to the thermal pressure coefficient, by which the pressure rises at fixed volume: 1.45 MPa/K. The full quasi-harmonic approximation, which lets the crystal soften as it swells, gives 5.6 × 10⁻⁶/K, and in insulators tends to overshoot. Here the full approximation takes each frequency as a straight line in the strain. In our test on seven cubic crystals, a fifth to a third of its rise over the first-order value came from that simplification.", "The lowest third of the modes, at 111 cm⁻¹ on average and with 60% of their kinetic energy on F, have a Grüneisen parameter of −1.41, and add −5.4 × 10⁻⁶/K to the mean coefficient. For the middle third (216 cm⁻¹, 62% on F) those are 1.23 and 4.4, and for the highest (350 cm⁻¹, 78% on F) 2.03 and 6.4. In the coarser set of wavevectors the parameters differ from these by up to 0.20, and the frequencies by up to 4%.", "Modes with a negative Grüneisen parameter, which stiffen as the crystal swells, take 5.8 × 10⁻⁶/K from the mean coefficient, which is 52% of what the rest adds. In the coarser set that share is 45%. They lie at 98 cm⁻¹ on average, with 66% of their kinetic energy on F.", "Zero-point motion changes the static crystal's volume by +0.73%, and warming to 300 K by a further +0.13%, which makes 12.96 Å³ per atom. That takes the bulk modulus from the static crystal's 93.0 GPa to 89.6. The heat capacity at 300 K is 22.3 J/(K·mol of atoms) at constant volume, and 22.3 at constant pressure.", "The calculated modes' frequencies follow, in cm⁻¹ at the volume of 0 K, with each one's Grüneisen parameter under an even pressure in brackets. At q = (1/4, 1/4, 0), which stands for 25.0% of the zone: 37 (−3.13), 57 (−0.41), 94 (−4.10), 97 (−0.66), 126 (0.97), 144 (−1.67), 164 (1.27), 185 (0.13), 209 (2.15), 211 (2.27), 229 (0.43), 264 (2.06), 271 (1.10), 286 (2.09), 314 (2.44), 340 (2.92), 434 (1.49), 455 (1.82). At q = (1/4, 1/4, 1/4), which stands for 50.0% of the zone: 65 (−2.42), 96 (−0.18), 103 (−2.58), 130 (0.12), 136 (−1.85), 162 (−0.31), 165 (−0.14), 185 (0.59), 209 (1.30), 237 (0.62), 242 (2.10), 251 (1.87), 266 (2.14), 300 (1.96), 330 (3.41), 360 (2.25), 409 (1.46), 438 (1.74). At q = (1/4, 1/4, 1/2), which stands for 25.0% of the zone: 79 (−4.07), 91 (−1.97), 133 (−1.93), 133 (0.45), 135 (−1.31), 147 (−1.28), 162 (−0.39), 166 (0.59), 233 (2.96), 245 (1.42), 277 (1.34), 281 (1.66), 287 (1.24), 297 (1.34), 320 (3.78), 372 (1.68), 390 (2.38), 411 (1.70). Here q is in the reciprocal axes of the conventional cell.", "In DFT the crystal is stable at the wavevectors that were calculated, near the volume that zero-point motion gives it, and hasn't been tested elsewhere. It is stable throughout the zone in the learned potential PET-OMat, on a structure that the potential relaxed and DFT didn't. Left out are defects, melting and other changes of phase, and any anharmonicity beyond the modes' shift with strain. The spins keep their order at 0 K, so what its loss does to the volume, which makes Invar and other magnets shrink, is left out too."], "on_the_method": {"caveats": ["The modes and the stiffness are kept as at 0 K, so a real crystal's coefficient usually rises further when hot. At 100 K these wavevectors give −1.1, which may be far off, since they stand poorly for the lowest modes."]}}, "run_times": {"this_calculation": ["PBEsol single point, 12 runs (6 atoms, spin-polarised): from 4 s (175 k-points) to 14 s (300 k-points) on 4 vCPUs (Intel Xeon), summing to 99 s.", "PBEsol single point, 24 runs (24 atoms, spin-polarised): from 35 s (80 k-points) to 2.6 min (90 k-points) on 16 vCPUs (Intel Xeon), summing to 29 min.", "PBEsol relaxation (6 atoms, 175 k-points, spin-polarised, 6 steps): 17 s on 4 vCPUs (Intel Xeon).", "The learned potential PET-OMat, relaxation, and quasi-harmonic phonons in supercells (6-atom unit cell): 41 s on 4 vCPUs (AMD EPYC).", "Together these used 7.9 vCPU-hours."]}}